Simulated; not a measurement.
{"formula": "Sr3Cu4Sb4", "space_group": "Immm", "property": "electric field gradients and quadrupole couplings", "method": {"name": "r²SCAN", "program": "dft", "known_error": "In our tests on 74 crystals, 83 quadrupole couplings of various elements lay typically 10% from the measured ones, and within 25% four times in five, though small ones can be far off."}, "notes": ["The gradients are for atoms at rest. Vzz is the tensor's principal value of largest size. A coupling is the size of eQVzz/h, for the isotope's tabulated quadrupole moment Q (Stone, IAEA, INDC(NDS)-0833, 2021). A site's number counts its element's sites in the structure's order.", "Spin–orbit coupling is left out, which can move the gradients at and beside Sb. In our tests it moved some heavy elements' by next to nothing, and Bi's in Bi₂Se₃ by over half."], "caution": "Some of these results are doubtful; see the notes after them.", "values": {"sites": {"Sr1": {"Vzz_1e21_V_per_m2": -1.54, "asymmetry": 0.51, "isotope": "87Sr", "quadrupole_coupling_size_MHz": 11.3, "highest_NQR_line_MHz": 1.85}, "Sr2": {"Vzz_1e21_V_per_m2": 1.87, "asymmetry": 0.8, "isotope": "87Sr", "quadrupole_coupling_size_MHz": 13.8, "highest_NQR_line_MHz": 2.18}, "Cu": {"Vzz_1e21_V_per_m2": 1.39, "asymmetry": 0.88, "Vzz_axis": "along a", "isotope": "63Cu", "quadrupole_coupling_size_MHz": 7.4, "highest_NQR_line_MHz": 4.15}, "Sb1": {"Vzz_1e21_V_per_m2": 33.4, "asymmetry": 0.73, "isotope": "121Sb", "quadrupole_coupling_size_MHz": 438, "highest_NQR_line_MHz": 121}, "Sb2": {"Vzz_1e21_V_per_m2": -16.0, "asymmetry": 0.17, "isotope": "121Sb", "quadrupole_coupling_size_MHz": 210, "highest_NQR_line_MHz": 62.8}}}, "structure": {"cell": {"a": 4.749, "b": 7.089, "c": 15.228}, "sites": [["Sr", "2a", 0, 0, 0], ["Sr", "4j", 0.5, 0, 0.3676], ["Cu", "8l", 0, 0.3224, 0.3331], ["Sb", "4h", 0, 0.2027, 0.5], ["Sb", "4i", 0, 0, 0.2195]], "relaxed_in": "r²SCAN", "starting_structure": "a calculated one from the Open Quantum Materials Database"}, "ground_state": {"method": "r²SCAN", "program": "dft", "energy_above_hull_meV_per_atom": 67, "magnetic_order": "none"}, "notes_on_the_results": {"notes": ["By Löwdin's projections, Cu's d orbitals hold 9.81 electrons, and dxy + dx²−y² − (dxz + dyz)/2 − dz² is +0.01, with z along the axis of Vzz. These counts move charge from anions to cations, so they compare only between sites with like neighbours, and to about 0.03 electron. A positive imbalance makes Vzz more positive, but uneven p orbitals, which aren't counted, often outweigh it.", "At Sr1, Sr2, Sb1 and Sb2, a coarser mesh of k-points may change the gradient by up to a quarter, or by 0.04 × 10²¹ V/m² where it is small.", "Where the asymmetry is near 1, Vzz's sign and axis say little."]}, "run_times": {"this_property": ["r²SCAN single point with electric field gradients, 2 runs (11 atoms): 13 s (432 k-points) and 22 s (960 k-points) on 16 vCPUs (Intel Xeon).", "r²SCAN single point (11 atoms, 432 k-points): 19 s on 16 vCPUs (Intel Xeon).", "Together these used 14 vCPU-minutes."]}}